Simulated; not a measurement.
{"series": "The ions of M(Me-amd)(CO), in the gas", "what_changes": "the central atom, M", "about": "These values are gathered from the members' own records, and the series may have further members that aren't given here. A pair of members is compared in the methods that have both. The methods disagree on it if two put it in opposite orders, each by more than any stated margin, and it's otherwise too close to tell if one is within that margin. Signs are counted likewise. A percentage is null where the mean size is within the margin. Agreement between methods doesn't show that they're right.", "quantities": [{"quantity": "the vertical ionisation energy, in eV", "methods_and_checks": ["Single points in PySCF, in a triple-zeta basis with diffuse functions (quadruple zeta for CCSD(T)), on ωB97X-D3(BJ) structures, with a shared spin–orbit shift and, unless the value is vertical, zero-point energy. A member may never have been made. The check that follows covers only the members that are marked as within it. On 24 measured vertical ionisation energies of transition metals' compounds (d⁰ and d¹⁰ halides and oxides, metallocenes and two carbonyls), ωB97M-V is off by a mean of 0.22 eV (2.3%), which passes the limit of 5% that was set beforehand, as do its trends."], "members": [{"member": "Ru(Me-amd)(CO)", "ωB97M-V": 6.79, "PBE0-D3(BJ)": 6.69, "r²SCAN-D4": 6.61, "B2GP-PLYP-D3(BJ)": 6.89}, {"member": "Rh(Me-amd)(CO)", "note": "In B2GP-PLYP-D3(BJ), Rh(Me-amd)(CO)⁺ at the neutral's structure slid away from the electronic state that it started in.", "ωB97M-V": 7.17, "PBE0-D3(BJ)": 7.08, "r²SCAN-D4": 7.0, "B2GP-PLYP-D3(BJ)": 7.39}, {"member": "Ir(Me-amd)(CO)", "ωB97M-V": 6.98, "PBE0-D3(BJ)": 6.93, "r²SCAN-D4": 6.84, "B2GP-PLYP-D3(BJ)": 7.28}], "agreement": {"margin": 0.05, "all methods": {"on_each_member's_sign": {"agree": 3, "disagree": 0}, "on_each_pair's_order": {"agree": 3, "disagree": 0}}, "PBE0-D3(BJ) against ωB97M-V": {"on_each_member's_sign": {"agree": 3, "disagree": 0}, "on_each_pair's_order": {"agree": 3, "disagree": 0}, "mean_difference": -0.08, "mean_absolute_difference_as_percent_of_the_mean_size": 1.1, "mean_absolute_difference_in_changes_between_members_as_percent_of_their_mean_size": 13.2}, "r²SCAN-D4 against ωB97M-V": {"on_each_member's_sign": {"agree": 3, "disagree": 0}, "on_each_pair's_order": {"agree": 3, "disagree": 0}, "mean_difference": -0.163, "mean_absolute_difference_as_percent_of_the_mean_size": 2.3, "mean_absolute_difference_in_changes_between_members_as_percent_of_their_mean_size": 10.5}, "B2GP-PLYP-D3(BJ) against ωB97M-V": {"on_each_member's_sign": {"agree": 3, "disagree": 0}, "on_each_pair's_order": {"agree": 3, "disagree": 0}, "mean_difference": 0.207, "mean_absolute_difference_as_percent_of_the_mean_size": 3.0, "mean_absolute_difference_in_changes_between_members_as_percent_of_their_mean_size": 52.6}}}, {"quantity": "the adiabatic ionisation energy, in eV", "methods_and_checks": ["Single points in PySCF, in a triple-zeta basis with diffuse functions (quadruple zeta for CCSD(T)), on ωB97X-D3(BJ) structures, with a shared spin–orbit shift and, unless the value is vertical, zero-point energy. A member may never have been made. Each ion has the lowest form that any start reached. Other isomers weren't searched for, and may lie lower. The check that follows covers only the members that are marked as within it. On 23 measured adiabatic ionisation energies of transition metals' compounds (small oxides, carbonyls, Cp compounds and three monofluorides), ωB97M-V is off by a mean of 0.22 eV (2.9%), which passes the limit of 5% that was set beforehand, as do its trends."], "members": [{"member": "Ru(Me-amd)(CO)", "ωB97M-V": 6.45, "PBE0-D3(BJ)": 6.42, "r²SCAN-D4": 6.41, "B2GP-PLYP-D3(BJ)": 6.57}, {"member": "Rh(Me-amd)(CO)", "ωB97M-V": 6.83, "PBE0-D3(BJ)": 6.78, "r²SCAN-D4": 6.76, "B2GP-PLYP-D3(BJ)": 6.96}, {"member": "Ir(Me-amd)(CO)", "ωB97M-V": 6.7, "PBE0-D3(BJ)": 6.7, "r²SCAN-D4": 6.67, "B2GP-PLYP-D3(BJ)": 6.85}], "agreement": {"margin": 0.05, "all methods": {"on_each_member's_sign": {"agree": 3, "disagree": 0}, "on_each_pair's_order": {"agree": 3, "disagree": 0}}, "PBE0-D3(BJ) against ωB97M-V": {"on_each_member's_sign": {"agree": 3, "disagree": 0}, "on_each_pair's_order": {"agree": 3, "disagree": 0}, "mean_difference": -0.0267, "mean_absolute_difference_as_percent_of_the_mean_size": 0.4, "mean_absolute_difference_in_changes_between_members_as_percent_of_their_mean_size": 13.2}, "r²SCAN-D4 against ωB97M-V": {"on_each_member's_sign": {"agree": 3, "disagree": 0}, "on_each_pair's_order": {"agree": 3, "disagree": 0}, "mean_difference": -0.0467, "mean_absolute_difference_as_percent_of_the_mean_size": 0.7, "mean_absolute_difference_in_changes_between_members_as_percent_of_their_mean_size": 10.5}, "B2GP-PLYP-D3(BJ) against ωB97M-V": {"on_each_member's_sign": {"agree": 3, "disagree": 0}, "on_each_pair's_order": {"agree": 3, "disagree": 0}, "mean_difference": 0.133, "mean_absolute_difference_as_percent_of_the_mean_size": 2.0, "mean_absolute_difference_in_changes_between_members_as_percent_of_their_mean_size": 7.9}}}, {"quantity": "the adiabatic electron affinity, in eV", "methods_and_checks": ["Single points in PySCF, in a triple-zeta basis with diffuse functions (quadruple zeta for CCSD(T)), on ωB97X-D3(BJ) structures, with a shared spin–orbit shift and, unless the value is vertical, zero-point energy. A member may never have been made. Each ion has the lowest form that any start reached. Other isomers weren't searched for, and may lie lower. The check that follows covers only the members that are marked as within it. On 36 measured adiabatic electron affinities of transition metals' compounds (mostly oxides and carbonyls, with only two halides), ωB97M-V is off by a mean of 0.20 eV (9.8%), which passes the limit of 12% that was set beforehand, as do its trends."], "members": [{"member": "Ru(Me-amd)(CO)", "ωB97M-V": 0.9, "PBE0-D3(BJ)": 0.95, "r²SCAN-D4": 1.12, "B2GP-PLYP-D3(BJ)": 1.16}, {"member": "Rh(Me-amd)(CO)", "ωB97M-V": 1.04, "PBE0-D3(BJ)": 1.11, "r²SCAN-D4": 1.23, "B2GP-PLYP-D3(BJ)": 1.28}, {"member": "Ir(Me-amd)(CO)", "note": "Ir(Me-amd)(CO)⁻ has 1 stretched or broken Ir–N bond (3.08 Å). So this value isn't comparable with an intact ion's.", "ωB97M-V": 1.32, "PBE0-D3(BJ)": 1.25, "r²SCAN-D4": 1.32, "B2GP-PLYP-D3(BJ)": 1.33}], "agreement": {"margin": 0.05, "all methods": {"on_each_member's_sign": {"agree": 3, "disagree": 0}, "on_each_pair's_order": {"agree": 2, "disagree": 0, "too_close_to_tell": 1}}, "PBE0-D3(BJ) against ωB97M-V": {"on_each_member's_sign": {"agree": 3, "disagree": 0}, "on_each_pair's_order": {"agree": 3, "disagree": 0}, "mean_difference": 0.0167, "mean_absolute_difference_as_percent_of_the_mean_size": 5.8, "mean_absolute_difference_in_changes_between_members_as_percent_of_their_mean_size": 33.3}, "r²SCAN-D4 against ωB97M-V": {"on_each_member's_sign": {"agree": 3, "disagree": 0}, "on_each_pair's_order": {"agree": 3, "disagree": 0}, "mean_difference": 0.137, "mean_absolute_difference_as_percent_of_the_mean_size": 12.6, "mean_absolute_difference_in_changes_between_members_as_percent_of_their_mean_size": 52.4}, "B2GP-PLYP-D3(BJ) against ωB97M-V": {"on_each_member's_sign": {"agree": 3, "disagree": 0}, "on_each_pair's_order": {"agree": 2, "disagree": 0, "too_close_to_tell": 1}, "mean_difference": 0.17, "mean_absolute_difference_as_percent_of_the_mean_size": 15.6, "mean_absolute_difference_in_changes_between_members_as_percent_of_their_mean_size": 59.5}}}, {"quantity": "the peak of the total cross section for ionisation by electrons, in Å²", "methods_and_checks": ["The binary-encounter-Bethe (BEB) model, on PySCF's Hartree–Fock orbitals with its threshold moved to DFT's ionisation energy, or on G₀W₀'s levels from ωB97X-D3(BJ). Both have core potentials beyond Ne. On 1 measured peak cross section of a transition metal's compound, BEB on Hartree–Fock's levels is off by 0.30 Å² (2.0%), but that is too few to judge."], "members": [{"member": "Ru(Me-amd)(CO)", "BEB on Hartree–Fock's levels": 22.8, "BEB on G₀W₀'s levels": 26.9}, {"member": "Rh(Me-amd)(CO)", "BEB on Hartree–Fock's levels": 22.5, "BEB on G₀W₀'s levels": 26.7}, {"member": "Ir(Me-amd)(CO)", "BEB on Hartree–Fock's levels": 23.3, "BEB on G₀W₀'s levels": 27.4}], "agreement": {"BEB on G₀W₀'s levels against BEB on Hartree–Fock's levels": {"on_each_member's_sign": {"agree": 3, "disagree": 0}, "on_each_pair's_order": {"agree": 3, "disagree": 0}, "mean_difference": 4.13, "mean_absolute_difference_as_percent_of_the_mean_size": 18.1, "mean_absolute_difference_in_changes_between_members_as_percent_of_their_mean_size": 12.5}}}, {"quantity": "the mean static electronic polarisability, in Å³", "methods_and_checks": ["ωB97M-V without its VV10 term, in PySCF, with all electrons in x2c-TZVPPall and diffuse functions. The polarisability is the electronic part alone, from the dipole in small static fields. The check that follows covers only the members that are marked as within it. On 16 measured polarisabilities (of hydrides, halides, three metallocenes and OsO4), ωB97M-V is off by a mean of 0.31 Å³ (3.6%), which passes the limit of 6% that was set beforehand, as do its trends."], "members": [{"member": "Ru(Me-amd)(CO)", "ωB97M-V": 18.1}, {"member": "Rh(Me-amd)(CO)", "ωB97M-V": 17.6}, {"member": "Ir(Me-amd)(CO)", "ωB97M-V": 18.4}]}]}